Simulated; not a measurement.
{"formula": "AgCoS2", "space_group": "R-3m", "property": "surface energy and band edges", "of": {"face": "(1 0 -1 4)", "termination": "S, with AgCo at 1.14 Å beneath it as cut"}, "method": {"name": "r²SCAN on a slab, with HSE06 for the band edges that are marked so", "program": "dft", "known_error": "In our tests on ten faces, ionisation energies were on average 0.4 eV off in HSE06 and 0.8 in r²SCAN, and up to 1.1 and 1.7 too low (MgO), and seven faces' affinities 0.3 and 0.4 eV off on average, and up to 0.9 and 1.2; the surface energy is untested."}, "notes": ["The slab has no spin, so any moment that Co would take up at the face is left out.", "The band edges are the crystal's own, and leave out the face's states in the gap.", "The cut breaks 14.8 Co–S (2.25 Å) bonds per nm², for the two new faces together.", "The slab is bare and stoichiometric. A learned potential (PET-OMat) chose its cut and starting positions, from which r²SCAN relaxed it, with its middle held. A reconstruction may have been missed.", "The remaining notes are on the crystal's structure and ground state.", "r²SCAN puts Cu's and Ag's filled d levels too high, so such a compound's gap is typically 0.6 to 1.1 eV too narrow, and can close."], "caution": "Some of these results are doubtful; see the notes after them.", "structure": {"cell": {"a": 3.349, "c": 21.201}, "sites": [["Ag", "3a", 0, 0, 0], ["Co", "3b", 0, 0, 0.5], ["S", "6c", 0, 0, 0.1125]], "relaxed_in": "r²SCAN", "starting_structure": "a calculated one from the Open Quantum Materials Database", "slab": {"atoms": 64, "thickness_A": 20.4, "surface_cell": {"a": 6.7, "b": 8.06, "gamma": 90.0}}}, "values": {"surface_energy_J_per_m2": 1.1, "ionisation_energy_eV": 5.17, "electron_affinity_eV": 4.54, "ionisation_energy_hse06_eV": 5.41, "electron_affinity_hse06_eV": 4.12, "gap_at_face_eV": 0.1, "filled_surface_states_above_valence_top_eV": 0.53, "tensile_surface_stress_averaged_over_directions_N_per_m": 0.2, "outer_atoms_move_out_from_slab_middle_A": {"S": -0.17}}, "ground_state": {"method": "r²SCAN", "program": "dft", "energy_above_hull_meV_per_atom": 0, "magnetic_order": "none"}, "notes_on_the_results": {"notes": ["Relaxing forms new S–S bonds of 2.15 Å, and doubles the face's cell.", "The band edges in HSE06 rest on its gap for the crystal, of 1.28 eV. If this gap lies between the filled and the empty d levels of Co, HSE06 may overstate it, since in pyrite it sets such levels over 1 eV farther apart than GW does (Zhang and Jiang, 2021, Front. Chem. 9, 747972)."]}, "run_times": {"this_property": ["The learned potential PET-OMat, first guess at the structure, which DFT may not use (4 atoms): 12 s on 4 vCPUs (AMD EPYC).", "The learned potential PET-OMat, screening and relaxations of candidate slabs, 3 runs (at most 128 atoms): from 50 s (1 face) to 3.7 min (12 faces) on 16 vCPUs (AMD EPYC), summing to 5.8 min.", "r²SCAN relaxation in a fixed cell, 6 runs (cell with vacuum): from 20 s (24 atoms, 28 k-points, 4 steps) to 62 s (64 atoms, 12 k-points, 4 steps) on 16 vCPUs (AMD EPYC), summing to 4.0 min.", "r²SCAN single point, 9 runs (cell with vacuum): from 15 s (48 atoms, 6 k-points) to 2.2 min (36 atoms, 119 k-points) on 16 vCPUs (AMD EPYC), summing to 7.2 min.", "r²SCAN single point, 7 runs: from 12 s (4 atoms, 468 k-points) to 63 s (4 atoms, 3,332 k-points) on 4 vCPUs (AMD EPYC), summing to 3.3 min.", "r²SCAN single point with band energies, 3 runs (cell with vacuum): from 34 s (32 atoms, 36 k-points, bands at 28 k-points) to 1.8 min (64 atoms, 20 k-points, bands at 20 k-points) on 16 vCPUs (AMD EPYC), summing to 4.1 min.", "r²SCAN single point with band energies, 2 runs (4 atoms, bands at 1 k-point): 5 s (256 k-points) and 6 s (432 k-points) on 4 vCPUs (AMD EPYC).", "HSE06 single point with band energies (4 atoms, 256 k-points, bands at 5 k-points): 12 s on 16 vCPUs (AMD EPYC).", "HSE06 single point, 3 runs (cell with vacuum): from 41 s (24 atoms, 15 k-points) to 2.5 min (48 atoms, 6 k-points) on 16 vCPUs (AMD EPYC), summing to 5.2 min.", "Together these used 7.3 vCPU-hours.", "These runs were for 4 cuts of its faces together."]}}